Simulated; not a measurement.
{"formula": "C5H5BClNO2", "space_group": "P2_1/c", "property": "refractive index and optical absorption", "method": {"name": "r²SCAN+rVV10 by independent particles, moved to HSE06's gap, without excitons, local fields, phonons or spin–orbit coupling", "program": "dft", "known_error": "In our tests on three crystals of molecules or rare-gas atoms the refractive index was 6 to 9% too high, partly because their relaxed cells are denser than the measured ones."}, "notes": ["Local fields, which are strong in a molecule or a molecular ion, would lower the index most along its bonds, and can halve the birefringence, though they hardly changed a carbonate's.", "The onsets rest on HSE06's gap, which is too narrow in such crystals, and leave out excitons, which lower a real edge and so take back much of that error, or reverse it. In our two tests, that gap lay 0.3 and 0.4 eV above the measured edge of absorption.", "Coordinates of k are in the reciprocal axes of the conventional cell.", "The remaining notes are on the crystal's structure and ground state.", "In a crystal of molecules, the gap in r²SCAN+rVV10 was typically 35 to 45% narrower than by G₀W₀ in our tests."], "structure": {"cell": {"a": 8.897, "b": 7.044, "c": 12.808, "beta": 127.35}, "sites": [["C", "4e", 0.0354, 0.2465, 0.0901], ["C", "4e", 0.125, 0.1818, 0.4548], ["C", "4e", 0.143, 0.6924, 0.5215], ["C", "4e", 0.1726, 0.7084, 0.6412], ["C", "4e", 0.174, 0.1915, 0.5801], ["H", "4e", 0.0687, 0.2399, 0.1868], ["H", "4e", 0.1696, 0.6491, 0.3185], ["H", "4e", 0.3081, 0.6702, 0.7323], ["H", "4e", 0.3138, 0.1513, 0.6654], ["H", "4e", 0.4447, -0.0018, 0.8831], ["B", "4e", 0.3021, 0.6112, 0.5158], ["O", "4e", 0.2814, 0.595, 0.4013], ["O", "4e", 0.4641, 0.549, 0.6293], ["N", "4e", 0.0424, 0.7286, 0.1541], ["Cl", "4e", 0.2924, 0.1, 0.4367]], "relaxed_in": "r²SCAN+rVV10", "starting_structure": "a measured one from the Crystallography Open Database"}, "values": {"refractive_index_at_long_wavelengths": 1.75, "electronic_permittivity": 3.05, "refractive_index_at_589_nm": 1.79, "refractive_index_at_589_nm_by_polarisation": {"along b": 1.58, "nearly perpendicular to the ab plane": 1.82, "at 10° from a": 1.94}, "birefringence_at_long_wavelengths": 0.321, "birefringence_at_589_nm": 0.359, "abbe_number": 25, "onset_of_direct_absorption_at_1_per_μm_eV": 4.97, "onset_above_band_gap_eV": 0.05, "onset_of_direct_absorption_at_10_per_μm_eV": 5.03, "direct_absorption_at_589_nm_per_μm": 0, "efficiency_of_an_ideal_solar_cell_0.5_μm_thick_by_direct_absorption_percent": 0.0}, "ground_state": {"method": "r²SCAN+rVV10", "program": "dft", "energy_above_hull_meV_per_atom": 311, "magnetic_order": "none"}, "notes_on_the_results": {"notes": ["Every transition is moved up by 0.81 eV, which makes the least direct gap 4.96 eV, as in HSE06. The band gap in HSE06 is 4.92 eV, and without phonons nothing is absorbed between the two.", "The transition across r²SCAN+rVV10's least direct gap, at a point near k = (0.5, 0.33, 0), is weak: its Kane energy 2|p|²/m is 0.08 eV, as a mean over polarisations. That is summed over the 2 transitions within about 0.03 eV of the lowest. The first transition at that point whose mean Kane energy is 1 eV or more lies 0.09 eV higher. But absorption is strong just above that gap, so the transition across the least direct gap doesn't describe the edge.", "The polarisations' onsets lie close together: their spread, from where one reaches 1 per μm to where all do, is 0.02 eV.", "Up to 12 eV, the mean ε₂, smoothed by 0.1 eV, has 6 peaks, of which the lowest in energy and the most prominent are 6.1 at 5.2 eV, 3.5 at 6.6 eV, 0.98 at 7.6 eV and 1.6 at 9.6 eV."]}, "run_times": {"this_property": ["HSE06 single point with band energies (60 atoms, 12 k-points, bands at 9 k-points): 85 s on 16 vCPUs (Intel Xeon).", "r²SCAN+rVV10 single point with independent-particle optics (60 atoms, 32 k-points, 16-point k-mesh for the optics, 255 bands, k·p interpolation between the k-points): 41 s on 16 vCPUs (Intel Xeon).", "r²SCAN+rVV10 single point with independent-particle optics (60 atoms, 32 k-points, 1 k-point for the optics, 93 empty bands): 30 s on 16 vCPUs (Intel Xeon).", "Together these used 42 vCPU-minutes."]}}